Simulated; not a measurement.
{"material": "amorphous Si₅₈Ge₃₃B₉ oxide", "family": "silicate glasses and oxynitrides", "design": {"base": "Si", "second": "Ge", "second_percent": 33, "third": "B", "third_percent": 9, "fourth": null, "fourth_percent": 0, "nitrogen": 0}, "nominal_atomic_percent": {"B": 3.05, "Ge": 11.17, "O": 66.16, "Si": 19.63}, "method": "One cell of this glass, which learned potentials quenched from the melt and DFT then relaxed. One cell's values scatter about the glass's. Springs kept the hot anions from pairing. So fast a quench leaves more disorder than a real glass has, and the composition may really crystallise or unmix. VASP then calculated the cells in r²SCAN+rVV10 at one k-point, without spin. A cell counts as relaxed if no force is over 0.15 eV/Å. A learned potential proposes how the ions follow a strain or a field, and directions in which it slides are pinned. That can leave one cell's modulus a fifth too high. The moduli are Voigt's averages, an upper bound. Neighbours are counted within 1.32 times the cation's usual distance to its three nearest anions, and their means are over the cations. The mean bond length averages each kind of bond's median. The formation energy is from the elements' crystals and molecules, whose runs had their own cutoff and k-meshes, with no correction. The electrons' responses are plain r²SCAN's. The spectrum is of independent electrons on a finer mesh, with the empty bands raised by HSE06's shift. Tauc's line is fitted where α is 30,000 to 200,000 per cm, and no gap is given where it ends well below the cells' lowest transitions. The index is at 633 nm, from ε∞ in a finite field, with that spectrum's dispersion.", "check_against_measurements": {"summary": "Against measurements on dense films and bulk glasses of oxides and oxynitrides, this method's mean error, and its root-mean-square error in a change, were: density 1% low and 5% (45 cases); Young's modulus 18% low and 21% (29 cases); index 1% high and 3% (34 cases); dielectric constant κ 3% low and 37% (76 cases); Tauc gap 13% low and 23% (31 cases, and 1 with no value). Over amorphous materials of all sorts, they were 1% high and 2% for 50 bond lengths, and 1% high and 13% for 53 coordination numbers. No formation energy or thermal conductivity was compared.", "properties": {"density": {"bar": "met", "least_change_taken_as_resolved": "12%"}, "Young's modulus": {"bar": "missed, with an error in a change of 21% (23% among films), against a bar of 11% and 64% for predicting no change", "least_change_taken_as_resolved": "26%"}, "refractive index": {"bar": "missed, with an error in a change of 4.1% among films, against a bar of 3.5% and 19% for predicting no change", "least_change_taken_as_resolved": "7%"}, "dielectric constant κ": {"bar": "missed, with an error in a change of 37% (45% among films), against a bar of 15% and 90% for predicting no change", "least_change_taken_as_resolved": "57%"}, "Tauc gap": {"bar": "missed, with an error in a change of 23%, against a bar of 9% and 39% for predicting no change", "least_change_taken_as_resolved": "26%"}, "mean bond length": {"bar": "missed, with an error in a change of 2.7% among films, against a bar of 2% and 22% for predicting no change", "least_change_taken_as_resolved": "4%"}, "mean coordination number": {"bar": "missed, with an error in a change of 13% (15% among films), against a bar of 10% and 69% for predicting no change", "least_change_taken_as_resolved": "17%"}}}, "atoms_in_the_cell": {"B": 4, "Ge": 11, "O": 68, "Si": 20}, "density_g_per_cm3": 2.814, "youngs_modulus_gpa": 65.349, "mean_coordination": 3.914, "mean_bond_length_angstrom": 1.636, "formation_energy_ev_per_atom": -2.517, "bulk_modulus_gpa": 37.29, "shear_modulus_gpa": 27.05, "failures": [], "structure_from_the_learned_potential": {"cubic_cell_side_angstrom": 11.404, "positions_angstrom": {"B": [[8.695, 5.999, 3.478], [4.749, 2.754, 2.479], [9.204, 2.422, 8.705], [3.527, 11.366, 10.242]], "Ge": [[11.096, 5.363, 11.068], [2.825, 2.254, 0.293], [10.681, 11.072, 0.805], [6.299, 2.769, 4.756], [1.513, 10.744, 8.119], [5.493, 9.472, 10.508], [1.143, 1.726, 6.375], [5.876, 4.718, 9.712], [2.111, 6.93, 0.386], [8.669, 4.154, 6.533], [1.51, 9.318, 2.28]], "O": [[4.347, 3.325, 1.201], [4.693, 7.792, 7.182], [6.666, 10.2, 9.451], [4.881, 5.292, 11.002], [0.342, 8.279, 3.037], [8.636, 5.349, 7.806], [1.214, 2.745, 7.812], [8.977, 9.959, 8.4], [8.661, 0.432, 6.261], [5.338, 5.547, 2.31], [1.968, 0.239, 6.69], [8.736, 4.673, 3.107], [10.988, 1.52, 5.664], [9.554, 10.085, 1.686], [5.785, 3.006, 9.501], [7.379, 10.092, 3.067], [0.021, 7.877, 5.643], [3.836, 2.442, 7.854], [6.571, 1.048, 5.003], [3.7, 2.152, 3.049], [6.292, 9.697, 0.65], [10.345, 10.643, 10.575], [0.755, 4.935, 9.761], [2.648, 3.025, 10.169], [8.859, 2.393, 4.398], [6.779, 10.294, 6.829], [9.236, 1.151, 9.174], [0.877, 10.578, 1.269], [3.868, 10.008, 10.528], [2.415, 6.943, 10.057], [2.606, 7.461, 5.674], [9.486, 9.028, 4.217], [9.996, 4.419, 5.405], [5.651, 8.107, 2.562], [1.082, 6.633, 7.714], [1.639, 9.104, 7.545], [9.38, 3.477, 9.551], [9.764, 6.036, 10.189], [2.848, 4.822, 8.356], [2.083, 2.449, 5.095], [4.614, 0.618, 9.52], [7.129, 4.039, 5.653], [4.65, 2.952, 5.32], [3.363, 0.66, 0.195], [7.462, 5.089, 10.265], [5.998, 2.938, 2.974], [9.9, 6.578, 3.767], [0.403, 6.625, 0.629], [4.426, 9.267, 5.028], [3.858, 0.397, 4.894], [7.482, 6.615, 3.596], [10.993, 3.196, 3.067], [1.516, 2.689, 1.33], [10.581, 1.396, 1.092], [7.17, 7.996, 8.008], [2.912, 5.587, 1.204], [10.692, 3.985, 0.618], [8.955, 2.659, 7.38], [2.375, 10.086, 3.566], [5.342, 7.832, 9.853], [5.024, 6.732, 4.708], [5.664, 5.708, 8.305], [4.852, 10.574, 2.762], [2.572, 8.338, 1.282], [6.309, 1.362, 7.56], [9.643, 0.1, 3.82], [11.229, 11.188, 8.16], [2.227, 11.399, 9.547]], "Si": [[11.306, 2.786, 1.511], [8.811, 5.002, 9.399], [7.041, 0.432, 6.438], [3.879, 10.428, 4.052], [9.562, 1.072, 5.094], [6.061, 9.635, 2.237], [4.196, 7.795, 5.649], [5.882, 6.723, 3.324], [4.418, 5.039, 1.09], [9.732, 3.699, 3.942], [1.788, 5.898, 8.959], [8.983, 10.171, 3.196], [9.921, 11.088, 9.082], [5.714, 7.334, 8.348], [2.601, 3.221, 8.548], [3.549, 1.958, 4.675], [7.426, 9.591, 8.164], [1.324, 7.812, 6.623], [10.676, 7.944, 4.2], [5.136, 1.797, 8.604]]}}, "structure_relaxed_by_dft": {"cubic_cell_side_angstrom": 11.371, "positions_angstrom": {"B": [[8.664, 5.987, 3.461], [4.756, 2.737, 2.474], [9.169, 2.418, 8.678], [3.514, 11.317, 10.225]], "Ge": [[11.067, 5.363, 11.052], [2.839, 2.239, 0.314], [10.642, 11.037, 0.79], [6.307, 2.774, 4.733], [1.51, 10.707, 8.101], [5.476, 9.433, 10.465], [1.142, 1.719, 6.364], [5.856, 4.695, 9.677], [2.114, 6.925, 0.394], [8.652, 4.163, 6.518], [1.513, 9.313, 2.286]], "O": [[4.335, 3.304, 1.195], [4.664, 7.774, 7.168], [6.644, 10.155, 9.397], [4.853, 5.271, 10.961], [0.35, 8.27, 3.045], [8.612, 5.362, 7.787], [1.207, 2.728, 7.812], [8.955, 9.92, 8.353], [8.641, 0.417, 6.24], [5.31, 5.531, 2.303], [1.961, 0.22, 6.66], [8.708, 4.658, 3.093], [10.959, 1.532, 5.637], [9.525, 10.039, 1.674], [5.784, 2.985, 9.471], [7.347, 10.072, 3.057], [11.37, 7.852, 5.645], [3.824, 2.409, 7.826], [6.555, 1.046, 4.977], [3.706, 2.132, 3.047], [6.26, 9.704, 0.638], [10.314, 10.588, 10.529], [0.769, 4.915, 9.757], [2.673, 3.012, 10.154], [8.816, 2.39, 4.391], [6.757, 10.239, 6.777], [9.197, 1.146, 9.146], [0.877, 10.554, 1.25], [3.84, 9.946, 10.482], [2.425, 6.934, 10.031], [2.584, 7.434, 5.651], [9.448, 9.007, 4.211], [9.986, 4.408, 5.388], [5.617, 8.091, 2.536], [1.078, 6.594, 7.698], [1.631, 9.063, 7.541], [9.354, 3.481, 9.521], [9.741, 6.043, 10.168], [2.859, 4.802, 8.34], [2.086, 2.464, 5.099], [4.61, 0.601, 9.512], [7.116, 4.06, 5.629], [4.658, 2.979, 5.302], [3.361, 0.632, 0.218], [7.434, 5.096, 10.241], [6.007, 2.932, 2.952], [9.873, 6.561, 3.748], [0.399, 6.645, 0.634], [4.397, 9.246, 5.02], [3.865, 0.415, 4.921], [7.453, 6.603, 3.578], [10.963, 3.167, 3.065], [1.512, 2.677, 1.328], [10.535, 1.393, 1.073], [7.157, 7.946, 7.963], [2.885, 5.555, 1.199], [10.657, 3.987, 0.633], [8.908, 2.652, 7.35], [2.347, 10.112, 3.576], [5.344, 7.783, 9.827], [5.007, 6.716, 4.695], [5.644, 5.671, 8.259], [4.824, 10.564, 2.763], [2.589, 8.325, 1.305], [6.294, 1.333, 7.542], [9.623, 0.106, 3.791], [11.199, 11.179, 8.127], [2.215, 0.008, 9.525]], "Si": [[11.272, 2.773, 1.506], [8.787, 5.009, 9.38], [7.018, 0.418, 6.408], [3.861, 10.424, 4.062], [9.536, 1.067, 5.074], [6.026, 9.624, 2.226], [4.173, 7.771, 5.632], [5.857, 6.712, 3.308], [4.396, 5.018, 1.084], [9.706, 3.689, 3.929], [1.797, 5.876, 8.943], [8.95, 10.142, 3.182], [9.887, 11.055, 9.041], [5.697, 7.294, 8.313], [2.602, 3.202, 8.534], [3.553, 1.973, 4.679], [7.407, 9.543, 8.113], [1.308, 7.775, 6.611], [10.641, 7.923, 4.195], [5.125, 1.773, 8.583]]}}, "run_times": ["melt and quench on the learned potential PET-MAD-S 1.6 (with VASP's single points, to correct its pressure), 6 runs (98 to 103 atoms): 6,234 to 13,692 s each on 4 vCPUs (AMD EPYC).", "r²SCAN+rVV10 relaxation in VASP, 6 runs (98 to 103 atoms): 489 to 1,273 s each on 16 vCPUs (AMD EPYC, Intel Xeon).", "r²SCAN response to a field in VASP, 4 runs (101 to 103 atoms): 1,903 to 2,967 s each on 16 vCPUs (AMD EPYC).", "r²SCAN+rVV10 force constants in VASP, 4 runs (101 to 103 atoms): 1,482 to 2,052 s each on 16 vCPUs (AMD EPYC, Intel Xeon).", "r²SCAN+rVV10 elastic constants in VASP, 6 runs (98 to 103 atoms): 1,487 to 3,022 s each on 16 vCPUs (AMD EPYC, Intel Xeon).", "HSE06 levels in VASP, 4 runs (101 to 103 atoms): 229 to 352 s each on 16 vCPUs (AMD EPYC).", "r²SCAN optical spectrum in VASP, 4 runs (101 to 103 atoms): 828 to 1,166 s each on 16 vCPUs (AMD EPYC).", "r²SCAN response to a field in VASP (again, by damped steps, as the Born charges had missed their sum rule), 2 runs (101 to 103 atoms): 3,317 to 3,344 s each on 16 vCPUs (AMD EPYC)."]}